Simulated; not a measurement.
{"what": "Modifying a surface, as before an etch: added HCl, on α-quartz SiO₂(10-10) with 7.6 vicinal silanols per nm²", "coverage": "1 HCl molecule in the cell, which is 0.8 per nm², or 1/5 for each (1×1) cell of the unreconstructed face", "series": "The coverage changes, through 1, 2, 4, 6 and 8 in the cell.", "method": "Plane-wave PAW DFT in our DFT code, with a smooth cutoff centred on 570 eV, a Γ-centred 2×2 mesh, a dipole correction, and Gaussian smearing of 0.02 eV, extrapolated to zero. Slabs and gases were relaxed in r²SCAN+rVV10. RPBE, rev-vdW-DF2 and HSE06 are single points on the r²SCAN+rVV10 structures and lattice, and of those only rev-vdW-DF2 has dispersion. The cell keeps the untreated lattice, so a modified layer can be strained. Energies have no zero-point, thermal or spin–orbit terms, and none is a barrier. Each slab's energy had a search for lower electronic states, spin-polarised ones included (a lighter one in HSE06). Each gas is the lowest of a few shapes, in each functional's own lowest spin, which needn't be the measured ground state.", "starting_surface": "H₂₀O₇₀Si₃₀, over 130.8 Å². The slab was cut from the bulk crystal, with six planes of Si. Its lowest layers are held at the bulk's places, and their cut bonds are capped with OH. Its top was annealed with the learned potential PET-MAD-S 1.6, and r²SCAN+rVV10 then chose among several forms.", "search": "Basin hopping with short anneals, on the learned potentials PET-MAD-XS and PET-MAD-S (1.6), which have no spin, tried 3,806 structures, with the added atoms on the surface, in its bonds and beneath it. The lowest structures with other added elements were also tried here, first on a learned potential. The surface's own atoms could move, but none was added or lost. A structure didn't count if a molecule had come off (but for a hydride that hydrogen bonds hold), if two like added atoms had bonded, if one lay among the held atoms, or if it stood over 6 Å above the starting top. DFT calculated 16 of them and relaxed 13, with PET-MAD-S choosing the optimiser's steps. The lowest in this cell needn't be the real surface's form, nor one that it can reach.", "known_errors": "This surface's values haven't been checked against measurements. On elemental metals, r²SCAN+rVV10 overbound 14 measured adatoms by a mean 12% of their bonds (0.41 eV), and RPBE erred by 5%. Against nine measured enthalpies of reactions among main-group gases, the bare electronic energies were off by a mean 2% (0.16 eV) in r²SCAN+rVV10, 8% in RPBE, 5% in rev-vdW-DF2 and 2% in HSE06. Against four of tungsten's fluorides, which also lack spin–orbit coupling, r²SCAN+rVV10 overbound by a mean 7% (0.9 eV). Removal energies haven't been checked against measurements, and aren't etch rates. They can jump by several eV between coverages, with how well the hole heals. Of about 1,600 whose remaining atoms another calculation also reached, a fifth were over 10% lower with the rest in its lowest known form. RPBE's removal energies can be far below the others'. In one test each on Si, TiN and HfO₂, relaxing the slabs in RPBE at its own volume raised them by 1, 5 and 19% (up to 0.65 eV), which closed under a fifth of that difference. A second search, twice as hard and from another seed, ended over 0.05 eV a cell above or below the first in 3 of 78 plain overlayers, and in 33 of 76 rebuilt layers. Those 33 differed by a median 3% of the mean reaction energy (0.04 eV), and four by over 10%. On the same structures and one k-point, VASP differed from our DFT code by a mean 0.7% in both 173 reaction energies (0.01 eV) and 100 removal energies (0.03 eV).", "lowest_structure_in_r²SCAN+rVV10": "The added atoms lie on the surface, and break none of its back bonds. Still whole: 1 of the 1 HCl.", "reaction_energies_eV (negative is downhill)": [{"reaction": "HCl(g) → HCl(surface, split or whole)", "mean_from_the_starting_surface": {"r²SCAN+rVV10": -0.4, "RPBE": -0.05, "rev-vdW-DF2": -0.37, "HSE06": -0.22}, "methods_on_its_sign": "they agree"}], "taking_off_an_atom": {"about": "The energy to take one atom of the surface into the gas, alone or with ligands from within 5 Å. PET-MAD-S ranked up to 12 unlike atoms that have enough within that reach, mostly with only their own and the nearest others, and DFT relaxed what the easiest of those left behind. That had no further search, so each value is an upper bound on its reaction's energy in this cell. A lone atom was taken from a modified site. Bonds and moves are net changes, since a like atom can drop into the hole. Only these products were tried.", "from_this_surface": [{"leaves_as": "H₂O(g)", "its_unpaired_electrons_in_r²SCAN+rVV10": 0, "energy_eV": {"r²SCAN+rVV10": 0.92, "RPBE": 0.62, "rev-vdW-DF2": 0.88, "HSE06": 0.8}, "methods_on_the_sign": "they agree", "bonds_cut": {"Si–O": 1, "Cl–H": 1}, "net_bonds_gained_by_the_rest": {"Si–Cl": 1}, "its_ligands": "It had 1 of its 2 ligands, and took 1 from other atoms.", "atoms_tried": 12, "largest_move_of_the_rest_Å": 3.95}]}, "the_modified_layer": {"about": "All in r²SCAN+rVV10, as means over each group. For the surface's own atoms, two numbers are the values before and after the modification. Bonds are judged by distance. A back bond joins two of the starting surface's atoms, other than H and terminal groups, and counts as broken once it's 25% longer or another atom has gone into it. ICOHP (more negative for a stronger covalent bond, and not a bond energy) and the bond order ICOBI come from our DFT code's own, still provisional projection, and compare only between bonds of the same elements. Bader's charges are left out where their basins are in doubt. Löwdin's depend on the projection, and show only trends.", "added_atoms": [{"atoms": "1 Cl, bonded to 1 H", "height_over_those_Å": 0.89, "Bader_charge_e": -0.44, "Löwdin_charge_e": -0.23, "Cl–H": {"length_Å": 1.335, "ICOHP_eV": -7.34, "ICOBI": 0.78}}, {"atoms": "1 H, bonded to 1 Cl", "height_over_those_Å": -0.89, "Bader_charge_e": 0.43, "Löwdin_charge_e": 0.27, "H–Cl": {"length_Å": 1.335, "ICOHP_eV": -7.34, "ICOBI": 0.78}}], "lowest_and_highest_added_atom_over_the_starting_top_Å": [1.19, 2.09], "mean_distance_to_the_nearest_like_added_atom_Å": {"Cl": 11.12, "H": 11.12}, "broken_back_bonds_in_the_cell": 0, "held_by_hydrogen_bonds_alone": {"HCl": 1}}, "levels_eV": {"about": "The edges are the highest filled and lowest empty levels on the mesh, from the vacuum over the top face. The whole slab's are often states of its untreated back, so the upper half's take only levels with a third or more of their weight above about the starting slab's middle, and can jump by 1 eV or more as a level crosses that share. They are a thin slab's, which may be surface states, and aren't the bulk's ionisation energy or electron affinity.", "edges": {"r²SCAN+rVV10": {"before": {"whole_slab": [-8.49, -2.05], "upper_half": [-8.49, -2.05]}, "after": {"whole_slab": [-8.46, -2.19], "upper_half": [-8.46, -1.69]}}, "HSE06": {"before": {"whole_slab": [-9.4, -1.85], "upper_half": [-9.4, -1.43]}, "after": {"whole_slab": [-9.16, -1.99], "upper_half": [-9.16, -1.53]}}}, "rise_of_the_vacuum_level_over_the_held_atoms'_potential": {"r²SCAN+rVV10": 0.15, "RPBE": 0.16, "rev-vdW-DF2": 0.14, "HSE06": 0.15}}, "other_structures": {"others_that_r²SCAN+rVV10_relaxed_to_within_0.01_to_0.2_eV_a_cell": 5, "some_with_other_sites_or_bonds (which needn't be the next lowest)": [{"r²SCAN+rVV10_energy_above_this_one_eV_a_cell": 0.32, "added_atoms": "1 Cl bonded to 1 Si; 1 H bonded to 1 O. Broken bonds of the surface's own: 0."}, {"r²SCAN+rVV10_energy_above_this_one_eV_a_cell": 0.5, "added_atoms": "1 Cl bonded to 1 Si; 1 H bonded to 1 O. Broken bonds of the surface's own: 1."}]}, "structure": {"about": "Relaxed in r²SCAN+rVV10, in Cartesian Å, and without its 65 deepest atoms.", "cell": [[11.121, 0.0, 0.0], [0.937, 11.766, 0.0], [0.0, 0.0, 29.0]], "added": ["Cl 3.16 6.95 13.10", "H 2.28 6.49 12.21"], "others": ["H 4.43 6.62 11.45", "H 2.87 0.01 11.05", "O 4.25 10.90 11.03", "H 8.01 9.40 11.03", "O 8.44 8.52 11.03", "H 1.20 1.61 11.02", "O 5.93 3.85 11.01", "H 9.72 2.38 11.01", "O 10.14 1.49 11.01", "O 1.24 6.18 11.00", "H 6.41 11.06 10.99", "H 5.53 4.75 10.99", "H 8.09 3.99 10.96", "H 10.63 8.81 10.94", "H 0.86 7.09 10.89", "O 2.13 1.57 10.76", "O 7.34 10.99 10.72", "O 9.02 3.93 10.68", "O 4.88 6.26 10.66", "O 11.54 8.66 10.65", "O 2.43 4.10 9.98", "O 5.14 8.79 9.90", "O 6.76 1.73 9.88", "O 9.40 6.44 9.87", "O 11.99 11.17 9.87", "Si 4.10 10.01 9.69", "Si 5.73 2.96 9.68", "Si 10.00 0.61 9.66", "Si 8.38 7.68 9.65", "Si 1.41 5.29 9.65", "Si 2.66 2.55 9.57", "Si 6.96 0.18 9.52", "Si 1.06 9.62 9.48", "Si 5.37 7.26 9.47", "Si 9.54 4.89 9.46", "O 4.25 2.33 9.44", "O 2.65 9.35 9.42", "O 9.48 11.70 9.40", "O 6.95 7.06 9.23", "O 11.12 4.61 9.23", "O 1.99 6.22 8.46", "O 8.92 8.62 8.45", "O 4.56 10.90 8.41", "O 10.45 1.50 8.39", "O 6.17 3.84 8.38", "O 1.91 2.20 8.18", "O 7.14 11.59 8.13", "O 4.57 6.90 8.11", "O 8.73 4.57 8.11", "O 11.49 9.27 8.06", "Si 3.22 6.33 7.41", "Si 0.61 1.63 7.41", "Si 5.81 11.03 7.40", "Si 10.13 8.70 7.39", "Si 7.42 3.97 7.38"]}, "beyond_DFT": {"method": "The RPA is exact exchange and the random-phase approximation's correlation on PBEsol's orbitals, in our DFT code, as single points without spin on the r²SCAN+rVV10 structures, and rSE adds renormalised single excitations. The slabs have one shifted k-point, or 2×2 where that needed a large correction, and 10 Å or more of vacuum, and the response a cutoff of 200 eV, with our DFT code's own corrections for the mesh and that cutoff. A 2×2 mesh moved three such energies by at most 2%, and six with large corrections by 1 to 22% (about 0.02 eV at most). 400 eV moved three on Si(100) by about 1%. These values haven't been checked against measurements.", "k_mesh": "1×1", "reaction": "HCl(g) → HCl(surface, split or whole)", "mean_from_the_starting_surface_eV": {"RPA": -0.21, "RPA+rSE": -0.3}}, "run_times": ["r²SCAN+rVV10 relaxation of the starting surface in our DFT code, with other functionals' single points (120 atoms): 678 s on 16 vCPUs (Intel Xeon).", "r²SCAN+rVV10 relaxations of a gas in our DFT code, with other functionals' single points, 2 runs (2 to 3 atoms): 291 to 800 s each on 8 vCPUs (AMD EPYC).", "r²SCAN+rVV10 relaxations with the treatment undone, in our DFT code (120 atoms): 197 s on 16 vCPUs (Intel Xeon 6975P-C).", "HSE06 single points in our DFT code, from r²SCAN+rVV10's states, 2 runs (120 to 122 atoms): 42 to 78 s each on one H100.", "basin hopping on the learned potentials PET-MAD-XS and PET-MAD-S (1.6), 2 runs (122 atoms): 1,504 to 1,735 s each on 16 vCPUs (AMD EPYC).", "r²SCAN+rVV10 relaxations of a coverage's candidates in our DFT code, with other functionals' single points (122 atoms): 1,969 s on 16 vCPUs (AMD EPYC).", "relaxations with a learned potential, and not DFT (122 atoms): 2 s on one shared H100.", "r²SCAN+rVV10 relaxations of the surfaces that products leave behind, in our DFT code, with other functionals' single points (119 atoms): 831 s on 16 vCPUs (AMD EPYC 9755).", "the RPA on PBEsol's orbitals, in our DFT code, 3 runs (2 to 122 atoms): 12 to 53 s each on one H100."]}